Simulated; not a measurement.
{"formula": "MnRh8Pt2", "space_group": "C2/m", "property": "orbital make-up of the electronic states", "method": {"name": "r²SCAN, with Löwdin's projections of the states", "program": "our DFT code", "known_error": "In our tests on 61 crystals, our DFT code and VASP agreed within 0.05 eV on a centre and 1 point on a share nine times in ten, but another choice of orbitals often changes a share by 10 to 60% of itself, and typically moves a centre by 0.1 eV, or by 0.3 for an early metal's d and 0.7 for a metal's p."}, "notes": ["Our DFT code projects the states on free atoms' orbitals, made orthogonal by Löwdin's method, and our own script averages over energy, so counts and shares are approximate.", "A shell's centre is the mean energy of the middle 80% of its filled states, over all its element's atoms, and its marks are the means around their 10% and 90% points. Its count includes its share of the bonds, so a formally empty shell has one too.", "Energies are from the Fermi level, and states are counted down to −12 eV. A shell may have gaps between its marks, so its centre is a mean and needn't be a level. Weight in a distant band can pull a mark far out, and the centre too.", "Densities of states are of both spins, and are converged to about 5%, except beside narrow peaks and in dips. Those at the Fermi level are averaged over about 0.1 eV, so beside a steep edge they take in its tail.", "The rest of the states lies in shells that aren't named, such as most elements' outer s, or in no orbital, as between the atoms. Most metals' empty p shells aren't projected on, so their neighbours' counts and shares take in part of that weight.", "These states are calculated without spin–orbit coupling, which would split Pt 5d.", "The remaining notes are on the crystal's structure and ground state.", "r²SCAN can give a metal moments that are too large, or that the real one lacks, and can choose the wrong order."], "caution": "The crystal's structure or ground state is in some doubt; see the notes after the results.", "structure": {"cell": {"a": 13.785, "b": 3.83, "c": 6.047, "beta": 105.26}, "sites": [["Mn", "2a", 0, 0, 0], ["Rh", "4i", 0.0882, 0, 0.4517], ["Rh", "4i", 0.1797, 0, 0.9106], ["Rh", "4i", 0.3658, 0, 0.8217], ["Rh", "4i", 0.4565, 0, 0.2714], ["Pt", "4i", 0.2741, 0, 0.3609]], "relaxed_in": "r²SCAN", "starting_structure": "a calculated one from the Alexandria database"}, "values": {"filled_shells": {"Mn 3d": {"electrons_per_atom": 5.5, "centre_eV": -2.87, "lower_mark_eV": -4.9, "upper_mark_eV": -0.8}, "Rh 4d": {"electrons_per_atom": 8.2, "centre_eV": -2.95, "lower_mark_eV": -5.5, "upper_mark_eV": -0.6}, "Pt 5d": {"electrons_per_atom": 8.8, "centre_eV": -3.87, "lower_mark_eV": -6.0, "upper_mark_eV": -1.0}}, "states_at_the_fermi_level_per_eV_per_atom": 1.26, "mean_states_per_eV_per_atom_in_ranges_from_the_fermi_level": {"−1.5 to 0 eV": 1.29, "−0.3 to 0 eV": 1.27, "0 to 0.3 eV": 1.29, "0 to 1.5 eV": 0.85}, "shares_at_the_fermi_level_percent": {"Rh 4d": 77, "Pt 5d": 13, "Mn 3d": 5, "the rest": 5}, "states_at_the_fermi_level_per_eV_per_atom_of_its_element": {"Mn 3d": 0.64, "Rh 4d": 1.33, "Pt 5d": 0.94}}, "ground_state": {"method": "r²SCAN", "program": "our DFT code", "energy_above_hull_meV_per_atom": 65, "magnetic_order": "antiferromagnetic", "kind_of_order_is_decided_in_this_method": false}, "notes_on_the_results": {"notes": ["Within 1.5 eV of the Fermi level the density of states, per eV and atom and averaged over about 0.1 eV, is highest (1.44) at −1.25 eV. Within 1.5 eV of the Fermi level it is lowest (0.28) at +1.25 eV.", "The remaining notes are on the crystal's structure and ground state.", "The magnetic order is undecided, since the lowest states are too close to rank with confidence."]}, "run_times": {"this_property": ["Our DFT code, r²SCAN single point with density of states (22 atoms, 180 k-points, 990-point k-mesh for the density of states, spin-polarised): 11 min on 16 vCPUs (Intel Xeon)."]}}